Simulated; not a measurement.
{"formula": "SrPdP2O7", "space_group": "Imma", "property": "spin–orbit splittings at the band edges", "method": {"name": "r²SCAN with spin–orbit coupling", "program": "dft", "known_error": "In our tests on 11 semiconductors with no atom heavier than tellurium, r²SCAN's split-off energies were typically 5% under the measured ones (in Carrier and Wei, arXiv:cond-mat/0403409), while its gaps are usually too narrow, and its spin splittings have had only one test against measurement (Sakano et al., arXiv:1205.3005)."}, "notes": ["The bands, and so the gap, were made self-consistent with spin–orbit coupling, with no atom moved.", "The crystal has an inversion, which with time reversal keeps every level twofold, so no band's spins are split.", "Coordinates of k are in the reciprocal axes of the conventional cell."], "caution": "The crystal's structure or ground state is in some doubt; see the notes after the results.", "structure": {"cell": {"a": 5.973, "b": 13.434, "c": 7.449}, "sites": [["Sr", "4a", 0, 0, 0], ["Pd", "4c", 0.25, 0.25, 0.25], ["P", "8h", 0, 0.1437, 0.553], ["O", "4e", 0, 0.25, 0.6533], ["O", "8h", 0, 0.0629, 0.6891], ["O", "16j", 0.2147, 0.1416, 0.4372]], "relaxed_in": "r²SCAN", "starting_structure": "a calculated one from the Materials Project"}, "values": {"r²SCAN_gap_without_the_coupling_eV": 0.93, "r²SCAN_gap_with_the_coupling_eV": 0.93, "valence_top_at": "zone-boundary point k = (0, 1, 0)", "conduction_bottom_at": "zone-boundary point k = (0, 0.5, 0.5)", "valence_spin_splitting_meV": 0, "valence_spin_splitting_coefficient_α_eV_Å": 0, "conduction_spin_splitting_meV": 0, "conduction_spin_splitting_coefficient_α_eV_Å": 0}, "ground_state": {"method": "r²SCAN", "program": "dft", "energy_above_hull_meV_per_atom": 0, "magnetic_order": "none"}, "notes_on_the_results": {"notes": ["Without the coupling, neither edge is a threefold level that lies clear of the other bands, so no split-off energy is given.", "The remaining notes are on the crystal's structure and ground state.", "The crystal's relaxation began in space group Pnma with 44 atoms in the primitive cell, and ended within 0.03 Å of the higher symmetry of space group Imma.", "In our tests on compounds of Rh, Ir, Pd, Pt or Au with oxygen or a halogen, so narrow a gap in r²SCAN was typically 45 to 65% narrower than HSE06's, which may itself be too wide."]}, "run_times": {"this_property": ["r²SCAN+SOC single point with band energies (22 atoms, 48 k-points, with a search for the band edges over many further k-points): 22 s on 16 vCPUs (AMD EPYC)."]}}